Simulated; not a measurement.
{"series": "Co on As's site in different crystals", "what_changes": "the host, in order of its band gap", "about": "These values are gathered from the members' own records, and the series may have further members that aren't given here. A pair of members is compared in the methods that have both. The methods disagree on it if two put it in opposite orders, each by more than any stated margin, and it's otherwise too close to tell if one is within that margin. Signs are counted likewise. A percentage is null where the mean size is within the margin. Agreement between methods doesn't show that they're right.", "quantities": [{"quantity": "the acceptor level, at which it turns negative, in eV above the valence-band top", "methods_and_checks": ["Each member is one guest atom in a supercell at one k-point, corrected for the cell's size, and usually by a larger cell in r²SCAN, which in narrow gaps has four. With VASP its structures were searched for in PBEsol and relaxed in r²SCAN, with rVV10 where that is named. The hybrids HSE06 and DD-RSH-CAM, in our DFT code, start mainly from those and from each other's, and r²SCAN's levels are set against HSE06's band edges, so the three aren't independent. Spin–orbit coupling is left out. Where an element has several sites, members may be on different ones. A value that isn't settled is left out, and the members' own records have further doubts. On 104 measured levels r²SCAN was 14% of the gap off on average, which passed our mark. It missed on 3d metals on a site and in Ge. On 105 measured levels HSE06 was 13% of the gap off on average, which passed our mark. It missed on 3d metals on a site, on interstitials and in Ge. On 98 measured levels DD-RSH-CAM was 16% of the gap off on average, which passed our mark. It missed on 3d metals on a site, on interstitials, in Ge, on single acceptors, on interstitial hydrogen and on 3d metals. The tests of the method as it's run here weren't blind: the calculation, and our rules for which values count, were refined after results on those cases had been seen, though nothing was fitted to them. In earlier blind tests against measurement, all three passed our mark on hydrogen and missed it on single donors, and r²SCAN passed it on 3d metals and missed it on single acceptors. A level in the gap is never negative, so the tally of signs says nothing here."], "members": [{"member": "As2Te3 (C2/m)", "note": "None was found in r²SCAN+rVV10. It isn't settled in DD-RSH-CAM.", "HSE06": 0.17}, {"member": "As2Se3 (P2_1/c)", "r²SCAN+rVV10": 0.7, "HSE06": 0.43, "DD-RSH-CAM": 0.43}]}, {"quantity": "formation energy from the elements at 0 K, with the Fermi level in mid-gap, in eV", "methods_and_checks": ["The guest comes from its element at 0 K, and any atom that it replaces returns to its own, so no compound limits their chemical potentials. The Fermi level is in the middle of HSE06's gap, and each method has its own lowest charge there. The elements have r²SCAN's structures and magnetic orders in each method, but for weak moments and moves worth under 0.05 eV, and any change that r²SCAN found in a larger supercell is added in each. Unless it's noted otherwise, the r²SCAN and rev-vdW-DF2 values are VASP's, shifted by our DFT code's difference from it on single points in r²SCAN. The HSE06 value comes from the same code and supercells as its levels, with no dispersion forces. The rev-vdW-DF2 value comes from single points in VASP on r²SCAN's structures and spins, at each charge within 0.5 eV of the lowest in r²SCAN. HSE06's and rev-vdW-DF2's formation energies haven't been checked against measurements."], "members": [{"member": "As2Te3 (C2/m)", "note": "The charge in mid-gap is 0 in r²SCAN+rVV10, −1 in HSE06, 0 in rev-vdW-DF2. HSE06's value rests on elemental Co, and a hybrid is poorly suited to a magnetic metal.", "r²SCAN+rVV10": -0.15, "HSE06": -0.62, "rev-vdW-DF2": -0.09}, {"member": "As2Se3 (P2_1/c)", "note": "The charge in mid-gap is −1 in r²SCAN+rVV10, −1 in HSE06, 0 in rev-vdW-DF2. HSE06's value rests on elemental Co, and a hybrid is poorly suited to a magnetic metal.", "r²SCAN+rVV10": 0.63, "HSE06": -0.35, "rev-vdW-DF2": 1.21}], "agreement": {"margin": 0.1, "all methods": {"on_each_member's_sign": {"agree": 0, "disagree": 1, "too_close_to_tell": 1}, "on_each_pair's_order": {"agree": 1, "disagree": 0}}, "HSE06 against r²SCAN+rVV10": {"on_each_member's_sign": {"agree": 1, "disagree": 1}, "on_each_pair's_order": {"agree": 1, "disagree": 0}, "mean_difference": -0.725, "mean_absolute_difference_as_percent_of_the_mean_size": 185.9, "mean_absolute_difference_in_changes_between_members_as_percent_of_their_mean_size": 65.4}, "rev-vdW-DF2 against r²SCAN+rVV10": {"on_each_member's_sign": {"agree": 1, "disagree": 0, "too_close_to_tell": 1}, "on_each_pair's_order": {"agree": 1, "disagree": 0}, "mean_difference": 0.32, "mean_absolute_difference_as_percent_of_the_mean_size": 82.1, "mean_absolute_difference_in_changes_between_members_as_percent_of_their_mean_size": 66.7}}}]}